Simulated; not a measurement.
{"formula": "HfP", "space_group": "P6_3/mmc", "property": "phonon-limited electrical resistivity", "method": {"name": "Harmonic phonons and their coupling to the electrons by linear response in PBEsol, with spin–orbit coupling, and then the Boltzmann equation, whose result our own script scales to the converged plasma energy", "program": "dft", "known_error": "In our tests on 16 heavy metals it gave 0.6 to 1.3 times the measured resistivities, and typically 0.85 times."}, "notes": ["The mesh of phonons stands for a supercell 12 Å wide. The electrons' smearing of 0.4 eV, with which the phonons were calculated, can hide a weak charge-density wave. For the sums over the Fermi surface, the phonons and their coupling were interpolated onto a much denser mesh.", "The resistivity that is given without an axis is the inverse of the conductivity's mean over directions, the mean free path is a mean too, and the plasma energy a root mean square.", "In our tests on 19 superconductors, which were without spin–orbit coupling, λ in PBEsol missed the value inferred from experiment by a factor of 1.4 on average.", "It's in PBEsol since we don't run r²SCAN's linear response with spin–orbit coupling."], "caution": "Some of these results are doubtful; see the notes after them.", "values": {"resistivity_300K_microohm_cm": 27, "resistivity_by_axis_300K_microohm_cm": {"a": 24, "c": 40}, "resistivity_rise_300K_percent_per_K": 0.38, "resistivity_77K_microohm_cm": 4.1, "resistivity_of_8nm_wire_along_best_of_three_axes_300K_microohm_cm": 48, "current_weighted_mean_free_path_300K_nm": 12, "drude_lifetime_300K_fs": 21, "electronic_thermal_conductivity_by_wiedemann_franz_300K_W_per_m_K": 27, "plasma_energy_eV": 2.9, "plasma_energy_by_axis_eV": {"a": 3.2, "c": 2.3}, "root_mean_square_fermi_speed_1e6_m_per_s": 0.5, "states_of_both_spins_at_fermi_level_per_eV_per_atom": 0.23, "electron_phonon_coupling_lambda": 0.19, "transport_electron_phonon_coupling": 0.21, "phonon_energy_below_which_half_of_the_transport_coupling_lies_meV": 15, "phonon_energy_below_which_half_of_the_resistivity_at_77K_lies_meV": 14}, "structure": {"cell": {"a": 3.665, "c": 12.348}, "sites": [["Hf", "4f", "1/3", "2/3", 0.6163], ["P", "2a", 0, 0, 0], ["P", "2c", "1/3", "2/3", 0.25]], "relaxed_in": "r²SCAN", "starting_structure": "a calculated one from the Materials Project"}, "ground_state": {"method": "r²SCAN", "program": "dft", "energy_above_hull_meV_per_atom": 0, "magnetic_order": "none"}, "notes_on_the_results": {"notes": ["The values aren't for the structure given, but for the one to which it relaxes again in PBEsol without spin–orbit coupling, where its volume is 2.5% smaller.", "In μΩ cm, the resistivity is 1207 times the transport coupling, λ_tr, over the square of the plasma energy in eV, times 0.93 for how fully 300 K excites the phonons, and times 1.00 for the rest: the current favours the states that scatter least, and the bands change within kT of the Fermi level. The rise with temperature and the value at 77 K are by Ziman's formula, which at 77 K lay 10 to 80% above the full Boltzmann equation in our tests.", "The wire is a square one along a, the best of three directions at right angles, whose walls scatter every electron diffusely. Wires in other directions may differ: in our two tests on cubic metals, they gave up to 7% more in NiAl, and about twice as much in ReO₃.", "The mean free path isn't scaled to the converged plasma energy, and its convergence with the mesh for the Fermi surface wasn't checked. With an eighth of the points on the mesh for the Fermi surface, the resistivity comes out within 1%, and the wire's differs by 1%. The full mesh's density of states is within 3% of the converged one. The phonons' own mesh wasn't refined. At q = (0, 0, 0.5) and q = (0.5, 0, 0.5) in the reciprocal axes of the cell that is given, where a distortion would double the primitive cell, the phonons are merely interpolated, so an instability there could be missed."]}, "run_times": {"this_property": ["PBEsol single point, 2 runs (8 atoms): 7 s (98 k-points) and 11 s (784 k-points) on 4 vCPUs (AMD EPYC).", "PBEsol relaxation (8 atoms, 300 k-points, 5 steps): 11 s on 4 vCPUs (AMD EPYC).", "PBEsol+SOC DFPT electron–phonon coupling with its ground state, Boltzmann resistivity and Eliashberg equations (8 atoms, 432 k-points, 16-point q-mesh, 8,192-point fine k- and q-mesh): 22 min on 60 vCPUs (AMD EPYC).", "Together these used 22 vCPU-hours."]}}